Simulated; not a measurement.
{"formula": "PdIn2Sn2", "space_group": "I4_1/amd", "property": "plasma frequency and Fermi velocity", "method": {"name": "r²SCAN", "program": "The DFT code and BoltzTraP2 26.3.1", "known_error": "In our tests on 28 metals, its plasma frequencies missed the measured ones by 13% in the median and were mostly too high, most of all in the magnets Fe and FeSn, at 1.7 and 2.6 times the measured."}, "notes": ["BoltzTraP2 interpolated the bands from 1380 irreducible k-points. The sums over the Fermi surface are at 300 K, without spin–orbit coupling. The plasma frequency is Drude's, unscreened. All electrons are taken to have one mean free path λ, which isn't calculated. Correlations that make electrons heavier are left out.", "The remaining notes are on the crystal's structure and ground state.", "r²SCAN puts grey tin, the reference for Sn, about 0.1 eV per atom too far below white tin, the metal (against the real difference in Mehl et al., arXiv:2010.07168). So a metal's formation energy can be about 0.1 eV too high for each Sn atom, as our fit to measured intermetallics also finds, with a wide scatter. That changes its energy above the hull only where elemental Sn is a competing phase."], "structure": {"origin_choice": 2, "cell": {"a": 4.69, "c": 22.388}, "sites": [["Pd", "4a", 0, 0.75, 0.125], ["In", "8e", 0, 0.25, 0.0608], ["Sn", "8e", 0, 0.25, 0.2035]], "relaxed_in": "r²SCAN", "starting_structure": "a calculated one from the Alexandria database"}, "values": {"plasma_frequency_eV": 5.68, "rms_fermi_velocity_1e5_m_per_s": 8.5, "resistivity_times_mean_free_path_1e-16_ohm_m2": 13.9, "lowest_plasma_frequency_eV": 4.82, "highest_plasma_frequency_eV": 6.06, "resistivity_times_mean_free_path_along_best_axis_1e-16_ohm_m2": 12.4, "resistivity_times_mean_free_path_along_worst_axis_1e-16_ohm_m2": 18.5}, "ground_state": {"method": "r²SCAN", "program": "dft", "energy_above_hull_meV_per_atom": 166, "magnetic_order": "none"}, "notes_on_the_results": {"notes": ["The plasma frequency is 6.06 eV in the ab plane and 4.82 along c, with a root mean square of 5.68. On their own k-mesh, these sums have 0.42 states per eV and atom at the Fermi level.", "The resistivity times λ is 12.4 × 10⁻¹⁶ Ω m² in the ab plane and 18.5 along c, with a harmonic mean of 13.9."]}, "run_times": {"this_property": ["r²SCAN single point with band energies (10 atoms, 243 k-points, bands at 46 k-points): 57 s on 4 vCPUs (Intel Xeon).", "r²SCAN single point with band energies, 8 runs (10 atoms, 243 k-points): from 8 s (bands at 87 k-points) to 43 s (bands at 320 k-points) on 16 vCPUs, summing to 2.8 min.", "BoltzTraP2, band interpolation and Boltzmann transport, 5 runs (10 atoms, 6 bands): from 8 s (46 irreducible k-points) to 15 s (1,380 irreducible k-points) on 4 vCPUs (AMD EPYC), summing to 56 s.", "Together these used 53 vCPU-minutes."]}}